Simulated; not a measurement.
{"formula": "CaBi4S7", "space_group": "Cm", "property": "Seebeck coefficient against doping and temperature", "of": {"carriers": "holes"}, "method": {"name": "Boltzmann equation at a constant relaxation time, on r²SCAN's bands with spin–orbit coupling and without rVV10", "program": "The DFT code and BoltzTraP2 26.3.1", "known_error": "In our tests on 18 doped crystals with gaps under 1 eV in r²SCAN, it missed 76 measured coefficients by 24 μV/K in the median, and nine in ten by under 100. Our checks add no k-points between the lines that a note describes, so a value can occasionally be off by several times what they show, above all where many bands cross near an edge, as in a supercell."}, "notes": ["Each mass is that of one parabolic band with as many holes and the same conductivity or Seebeck coefficient. Those are of the holes alone, and count the undoped crystal's own among them.", "The values without an axis are for grains of all orientations side by side. In so low a symmetry the axes are the conductivity's principal ones, which are found anew at each doping and temperature.", "While one sign of carrier conducts, the coefficient depends on how the relaxation time changes with energy, and not on its length. The second set of values has scattering in proportion to the density of states, which in doped crystals missed measurements by more, nearly always falling short, and sometimes had the wrong sign.", "Doping only moves the Fermi level in the static crystal's bands, which is crude at 10²¹ per cm³. Phonon drag and polarons are left out, and whether the crystal can be so doped or so heated isn't calculated.", "The remaining notes are on the crystal's structure and ground state.", "Without spin–orbit coupling, the gap in r²SCAN+rVV10 of a compound of Pb, Bi or Po can be far wider than the real one, as it is in PbTe and Bi₂Te₃.", "With spin–orbit coupling a gap in r²SCAN+rVV10 is usually too narrow, so it needn't be nearer the real one than the gap without."], "caution": "Some of these results are doubtful; see the notes after them.", "structure": {"cell": {"a": 13.419, "b": 3.987, "c": 11.855, "beta": 104.1}, "sites": [["Ca", "2a", 0, 0, 0], ["Bi", "2a", 0.1259, 0, 0.4453], ["Bi", "2a", 0.2505, 0, 0.8616], ["Bi", "2a", 0.425, 0, 0.5844], ["Bi", "2a", 0.767, 0, 0.1867], ["S", "2a", 0.0703, 0, 0.656], ["S", "2a", 0.1399, 0, 0.2152], ["S", "2a", 0.3804, 0, 0.072], ["S", "2a", 0.4801, 0, 0.3836], ["S", "2a", 0.6421, 0, 0.9705], ["S", "2a", 0.7868, 0, 0.4591], ["S", "2a", 0.8569, 0, 0.7868]], "relaxed_in": "r²SCAN+rVV10", "starting_structure": "a calculated one from the Alexandria database"}, "values": {"net_doping_per_cm3": [1e+18, 1e+19, 1e+20, 1e+21], "seebeck_coefficient_microvolt_per_K": {"300 K": [416, 233, 133, 73], "600 K": [602, 413, 243, 104], "900 K": [-31, 459, 305, 132]}, "seebeck_coefficient_with_scattering_by_density_of_states_microvolt_per_K": {"300 K": [334, 146, 5, -3], "600 K": [458, 271, 94, 0], "900 K": [-300, 274, 168, 30]}, "seebeck_coefficient_by_axis_microvolt_per_K": {"best conducting": {"300 K": [423, 241, 144, 71], "600 K": [610, 421, 248, 96], "900 K": [-177, 463, 300, 120]}, "second": {"300 K": [412, 229, 134, 82], "600 K": [605, 421, 253, 120], "900 K": [22, 450, 320, 150]}, "third": {"300 K": [412, 226, 110, 59], "600 K": [581, 387, 216, 91], "900 K": [508, 469, 285, 124]}}, "conductivity_over_relaxation_time_1e18_per_ohm_m_s": {"300 K": [0.048, 0.45, 3.2, 18], "600 K": [0.026, 0.26, 2.3, 15], "900 K": [0.06, 0.18, 1.6, 12]}, "conductivity_over_relaxation_time_by_axis_1e18_per_ohm_m_s": {"best conducting": {"300 K": [0.057, 0.54, 4.2, 26], "600 K": [0.034, 0.33, 3.0, 20], "900 K": [0.092, 0.23, 2.1, 15]}, "second": {"300 K": [0.051, 0.48, 3.3, 20], "600 K": [0.028, 0.28, 2.4, 17], "900 K": [0.071, 0.2, 1.8, 14]}, "third": {"300 K": [0.036, 0.34, 2.3, 9.2], "600 K": [0.018, 0.17, 1.4, 7.4], "900 K": [0.018, 0.1, 0.93, 6.1]}}, "undoped_seebeck_coefficient_microvolt_per_K": {"600 K": -304, "900 K": -259}, "undoped_seebeck_coefficient_with_scattering_by_density_of_states_microvolt_per_K": {"600 K": -464, "900 K": -389}, "undoped_seebeck_coefficient_by_axis_microvolt_per_K": {"best conducting": {"600 K": -462, "900 K": -356}, "second": {"600 K": -265, "900 K": -217}, "third": {"600 K": 572, "900 K": 400}}, "undoped_conductivity_over_relaxation_time_1e18_per_ohm_m_s": {"600 K": 0.0034, "900 K": 0.072}, "undoped_conductivity_over_relaxation_time_by_axis_1e18_per_ohm_m_s": {"best conducting": {"600 K": 0.0054, "900 K": 0.12}, "second": {"600 K": 0.0041, "900 K": 0.081}, "third": {"600 K": 0.00079, "900 K": 0.013}}, "undoped_carriers_of_each_sign_per_cm3": {"600 K": 3.6e+16, "900 K": 9.4e+17}, "fermi_level_below_the_valence_band_top_eV": {"300 K": [-0.06, 0.01, 0.1, 0.22], "600 K": [-0.21, -0.09, 0.04, 0.19], "900 K": [-0.38, -0.23, -0.05, 0.16]}, "conductivity_mass_in_electron_masses": {"300 K": [0.59, 0.62, 0.87, 1.5], "600 K": [1.1, 1.1, 1.2, 1.9], "900 K": [1.6, 1.7, 1.7, 2.4]}, "seebeck_mass_in_electron_masses": {"300 K": [0.55, 0.59, 1.1, 2.5], "600 K": [1.2, 1.2, 1.5, 1.9], "900 K": [1.6, 1.6, 1.6, 1.7]}, "highest_power_factor_over_relaxation_time_1e10_W_per_m_K2_s": {"300 K": 12, "600 K": 19, "900 K": 23}, "doping_at_that_power_factor_per_cm3": {"300 K": 6e+20, "600 K": 5e+20, "900 K": 5e+20}, "seebeck_coefficient_at_that_power_factor_microvolt_per_K": {"300 K": 96, "600 K": 151, "900 K": 178}, "with_a_coefficient_of_at_least_100_microvolt_per_K": {"highest_power_factor_over_relaxation_time_1e10_W_per_m_K2_s": {"300 K": 12}, "doping_at_that_power_factor_per_cm3": {"300 K": 5e+20}, "seebeck_coefficient_at_that_power_factor_microvolt_per_K": {"300 K": 101}}, "gap_of_these_bands_eV": 0.72}, "ground_state": {"method": "r²SCAN+rVV10", "program": "dft", "energy_above_hull_meV_per_atom": 24, "magnetic_order": "none"}, "notes_on_the_results": {"notes": ["The undoped crystal's own electrons and holes change the coefficient by 10 μV/K or more up to 10¹⁹ per cm³ at 900 K, and the second set's often at heavier doping and lower temperature too. Those values, of which some even have their sign reversed, hang on the gap, and on giving electrons and holes the same relaxation time. r²SCAN usually makes a gap too narrow. HSE06 gives these bands a gap of 1.00 eV.", "The bands have a gap of 0.72 eV, against a gap of 1.40 eV without spin–orbit coupling.", "Within 0.3 eV of their top, the valence bands have maxima at the zone-boundary point k = (1, 0, −0.5) (one valley), at a point near k = (0.01, 0.24, −0.5) (2 valleys, 0.12 eV lower) and at a point near k = (0.99, 0.24, 0) (2 valleys, 0.21 eV lower). Here k is in the reciprocal axes of the conventional cell. Valleys with a barrier of under 15 meV between them count as one. Where two bands cross, the interpolation can make the crossing look like a valley.", "The sums count the calculated bands' states within 1.2 eV of the band edges, with BoltzTraP2's limit on the Fermi function's argument (fd._FD_XMAX) set to 60. For the second set, our script finds the mean squared velocity at each energy in bins of 0.005 meV, on up to eight randomly shifted k-meshes.", "BoltzTraP2 interpolated the bands from 1,040 k-points that symmetry leaves distinct, and misses further points near the edges by about 1 meV. The crystal's lattice planes lie up to 11.5 Å apart, so each k-point near a band edge was put on a line of 16 across the zone, at right angles to those planes. As a check, the sums were repeated with lines of half as many, and with a Fourier series that is smoother from one line to the next, each time with other random shifts. That changes the given tables of Seebeck coefficients and conductivities by 1% or less, with a coefficient's size taken as at least 86 μV/K and at most 500.", "The undoped values hang on the gap, and the coefficient above all on the assumption that electrons and holes have the same relaxation time. At 600 K they hold only for a perfect crystal, since a real one's defects can outnumber so few carriers. At 300 K so few carriers cross the gap that they aren't given.", "The highest power factor is sought among the dopings of 10¹⁷ to 10²¹ per cm³ that give the coefficient the carriers' own sign, and leave the Fermi level within 0.5 eV of the gap. At 300 K its coefficient is under 100 μV/K in size, so the carriers' own conduction of heat would leave a poor thermoelectric."]}, "run_times": {"this_property": ["r²SCAN single point, 2 runs (12 atoms): 11 s (36 k-points) and 22 s (150 k-points) on 4 vCPUs (AMD EPYC).", "r²SCAN single point with band energies (12 atoms, 36 k-points, bands at 79 k-points): 13 s on 16 vCPUs (AMD EPYC).", "r²SCAN single point with band energies, 2 runs (12 atoms, 36 k-points): 17 s (bands at 21 k-points) and 18 s (bands at 10 k-points) on 4 vCPUs (AMD EPYC).", "r²SCAN+SOC single point with band energies, 4 runs (12 atoms, 36 k-points): from 25 s (bands at 84 k-points) to 42 s (bands at 49 k-points) on 16 vCPUs, summing to 2.4 min.", "r²SCAN+SOC single point with band energies, 3 runs (12 atoms, 36 k-points): from 2.3 min to 12 min (both of those: bands at 249 k-points) on 16 vCPUs (Intel Xeon), summing to 22 min.", "BoltzTraP2, band interpolation and Boltzmann transport, 3 runs (12 atoms, 16 bands): from 40 s (564 irreducible k-points) to 61 s (1,040 irreducible k-points) on 4 vCPUs (AMD EPYC), summing to 2.5 min.", "BoltzTraP2, band interpolation and search for valleys (12 atoms, 16 bands, 298 irreducible k-points): 9 s on 4 vCPUs (AMD EPYC).", "Together these used 6.9 vCPU-hours."]}}